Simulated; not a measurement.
{"formula": "CuSCN", "space_group": "Pbca", "property": "the band gap in the modified Becke–Johnson potential, a semilocal stand-in for a hybrid", "method": {"name": "the mBJ potential, starting from the crystal as relaxed in r²SCAN", "program": "VASP 6.6.1", "run_in": "mBJ", "in_general": "Tran and Blaha's potential (2009) is made for gaps. It is self-consistent on the ground state's structure and magnetic order, without spin–orbit coupling. In our tests against measured gaps, it erred by 0.2 eV without bias for 29 common s–p semiconductors, where r²SCAN was 0.55 too low. mBJ averaged 0.7 too low for wide-gap insulators, 0.4 for empty d shells and 1.3 for copper(I). Open d shells can be far off. VASP gives the potential and its levels, and our own scripts find the band edges.", "caveats": ["The authors of mBJ fitted its two parameters to the measured band gaps of 23 solids, and this crystal may have been among them."]}, "structure": {"cell": {"a": 6.581, "b": 10.969, "c": 7.146}, "sites": [["Cu", "8c", 0.1411, 0.1858, 0.1534], ["C", "8c", 0.1379, 0.5755, 0.7956], ["N", "8c", 0.1186, 0.0221, 0.2336], ["S", "8c", 0.1698, 0.7149, 0.8814]], "relaxed_in": "r²SCAN", "starting_structure": "a calculated one from the Materials Project"}, "values": {"band_gap_in_mBJ_in_eV": 2.77, "excess_of_the_least_direct_gap_over_the_band_gap_in_mBJ_in_eV": 0.07}, "notes_on_the_results": {"notes": ["Band gap in mBJ, by VASP, on the structure that r²SCAN gave: 2.77 eV, indirect, from Γ to a point near k = (0.04, 0.45, 0.42). The least direct gap is 2.84 eV, at Γ. Here k is in the reciprocal axes of the conventional cell.", "The potential's strength c, which follows from the cell's mean of |∇ρ|/ρ, is 1.33. Becke and Johnson's own potential has c = 1.", "Band gap in r²SCAN itself, by our DFT code in the ground state: 2.59 eV, indirect, from Γ to a point near k = (0, 0.5, 0.41)."]}, "run_times": {"this_calculation": ["VASP, mBJ ground state and band-edge search (32 atoms, 24 k-points): 26 min on 16 vCPUs (AMD EPYC)."]}}